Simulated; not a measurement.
{"formula": "Ba2CrN3", "space_group": "P-1", "property": "vacancy", "of": {"defect": "N vacancy", "site": ["N", "2i", 0.4046, 0.8493, 0.8932], "charge": 0}, "method": {"name": "r²SCAN supercell, relaxed in a fixed cell", "program": "dft", "known_error": "In 25 pure metals the vacancy's energy was 0.3 eV from the measured one on average and up to 1.1 eV off, and five vacancies other than O's in compounds with a gap were 0.2 to 1.1 eV too low; no alloy or metallic compound was checked, and of magnetic compounds only two oxides, whose O vacancies were 0.3 and 0.9 eV too high."}, "notes": ["It is in a supercell of 60 atoms that repeats every 10.0 Å.", "In the compound the chemical potential of N is at most its element's, and wherever it is lower, the vacancy costs less by as much.", "Only the neutral defect was calculated, though in a crystal with a gap a charged one may cost less.", "An element's sites are numbered in the order in which the structure lists them."], "caution": "The crystal's structure or ground state is in some doubt; see the notes after the results.", "structure": {"cell": {"a": 5.988, "b": 6.256, "c": 7.027, "alpha": 72.79, "beta": 67.5, "gamma": 63.74}, "sites": [["Ba", "2i", 0.0834, 0.1829, 0.1681], ["Ba", "2i", 0.34, 0.5591, 0.3065], ["Cr", "2i", 0.3671, 0.056, 0.6759], ["N", "2i", 0.1422, 0.3383, 0.732], ["N", "2i", 0.3169, 0.9221, 0.4968], ["N", "2i", 0.4046, 0.8493, 0.8932]], "relaxed_in": "r²SCAN", "starting_structure": "a guess, made by putting other elements into another crystal's structure, and relaxing or resizing it with learned potentials"}, "values": {"formation_energy_with_its_atom_put_in_its_element_eV": 2.85, "the_same_with_no_atom_moved_eV": 3.18, "element_as": "N₂ molecules", "change_of_net_moment_muB": 1.0}, "ground_state": {"method": "r²SCAN", "program": "dft", "energy_above_hull_meV_per_atom": 0, "magnetic_order": "none"}, "notes_on_the_results": {"notes": ["Of the sites that DFT relaxed, the cheapest is N3.", "Relaxing moves the nearest atom, Cr, by 0.18 Å outwards.", "The crystal's gap in r²SCAN is 0.76 eV, and the vacancy leaves 2.0 electrons in it, about 0.3 eV above the valence band. Further filled levels lie up to about 0.1 eV above the valence band.", "A learned potential (PET-OMat) gave DFT its first guesses, and found no other low minimum by pushing the atoms around this vacancy. Also relaxed: N2, at the same energy (its largest move is N's 0.20 Å and its highest filled level lies about 0.3 eV above the valence band); N1, 0.08 eV higher (its largest move is Ba's 0.18 Å and its highest filled level lies about 0.3 eV above the valence band).", "The remaining notes are on the crystal's structure and ground state.", "Learned potentials relaxed some other structures of this formula and put them higher, and DFT didn't calculate them, so one may still be lower.", "At its size, the gap in r²SCAN is typically 20 to 40% too narrow, by our tests, and can be under half the real one."]}, "run_times": {"this_property": ["The learned potential PET-OMat, relaxations of a supercell with a vacancy (59 atoms, 3 defect positions): 53 s on 16 vCPUs (AMD EPYC).", "r²SCAN relaxation in a fixed cell, 7 runs (12 k-points): from 27 s (59 atoms, 6 steps) to 2.2 min (59 atoms, spin-polarised, 8 steps) on 16 vCPUs (AMD EPYC), summing to 7.0 min.", "r²SCAN single point, 14 runs: from 7 s (12 atoms, 240 k-points) to 2.2 min (59 atoms, 48 k-points, spin-polarised) on 16 vCPUs (AMD EPYC), summing to 12 min.", "r²SCAN single point (12 atoms, 60 k-points): 5 s on 4 vCPUs (AMD EPYC).", "Together these used 5.4 vCPU-hours.", "Its runs, timed or not, include those on the perfect crystal, but not any shared ones behind its element's energy."]}}